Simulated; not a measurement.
{"formula": "CdSe", "space_group": "P6_3mc", "property": "relaxed structure and ground state", "method": {"name": "r²SCAN", "program": "ABINIT 10.8.3", "in_general": "The crystal is relaxed with density functional theory in ABINIT, a plane-wave PAW code, using r²SCAN, a meta-GGA functional, with spin. DFT starts from a learned potential's guess (PET-MAD or PET-OMat) where that lies near the starting structure, and from the starting structure too where the guess goes far. A few collinear magnetic orders are tried wherever a moment survives, and the relaxation keeps the starting symmetry unless such an order lowers it. All this is at 0 K, for perfectly ordered crystals, without zero-point energy, spin–orbit coupling, a Hubbard U or long-range dispersion forces. ABINIT's PAW files are the JTH set, which was made with PBE."}, "structure": {"cell": {"a": 4.343, "c": 7.075}, "sites": [["Cd", "2b", "1/3", "2/3", 0], ["Se", "2b", "1/3", "2/3", 0.376]], "relaxed_in": "r²SCAN", "starting_structure": "a measured one from the Crystallography Open Database", "before_relaxation": {"space_group": "P6_3mc", "cell": {"a": 4.299, "c": 7.01}, "sites": [["Cd", "2b", "1/3", "2/3", 0], ["Se", "2b", "1/3", "2/3", 0.3768]]}}, "values": {"volume_Å3_per_atom": 28.89, "density_g_per_cm3": 5.5, "formation_energy_eV_per_atom": -0.762, "band_gap_eV": 1.08, "least_direct_gap_eV": 1.08, "magnetic_order": "none"}, "measured": ["Measured at an unlisted temperature: a = 4.299 Å and c = 7.010 Å (Freeman et al., Acta Crystallographica A, 1977; COD 9016056). The relaxed volume is 3.0% larger. In the measured cell, the relaxed fractional coordinates put every atom within 0.01 Å of its measured place."], "notes_on_the_results": {"notes": ["Relaxed CdSe: space group P6_3mc, 4 atoms in the primitive cell, 28.89 Å³ per atom, 5.50 g/cm³", "Neighbours: Cd has 4 Se at 2.66 Å [CdSe₄ tetrahedron]. Se has 4 Cd at 2.66 Å.", "Formation energy: −0.762 eV per atom, from hcp Cd (space group P6_3/mmc) and trigonal Se (space group P3_121).", "Magnetism: no moments survive from a start with parallel spins.", "Band gap (r²SCAN): 1.08 eV, direct, at Γ."]}, "run_times": {"this_calculation": ["ABINIT, r²SCAN single point, 2 runs (4 atoms): 49 s (245 k-points) and 56 s (75 k-points, spin-polarised, light settings) on 16 vCPUs (AMD EPYC).", "The learned potential PET-OMat, finite-difference Hessian to precondition DFT's relaxation (4 atoms): 16 s on 4 vCPUs (AMD EPYC).", "ABINIT, r²SCAN relaxation (4 atoms, 75 k-points, 3 steps): 2.0 min on 16 vCPUs (AMD EPYC).", "ABINIT, r²SCAN single point with band energies (4 atoms, 108 k-points, bands at 67 k-points): 80 s on 16 vCPUs (AMD EPYC).", "Together these used 82 vCPU-minutes."]}}